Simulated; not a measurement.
{"formula": "C6H9GdO9", "space_group": "P2_1", "property": "orbital make-up of the electronic states", "method": {"name": "r²SCAN+rVV10, with Löwdin's projections of the states", "program": "our DFT code", "known_error": "In our tests on 61 crystals, our DFT code and VASP agreed within 0.05 eV on a centre and 1 point on a share nine times in ten, but another choice of orbitals often changes a share by 10 to 60% of itself, and typically moves a centre by 0.1 eV, or by 0.3 for an early metal's d and 0.7 for a metal's p."}, "notes": ["Our DFT code projects the states on free atoms' orbitals, made orthogonal by Löwdin's method, and our own script averages over energy, so counts and shares are approximate.", "A shell's centre is the mean energy of the middle 80% of its filled states, over all its element's atoms, and its marks are the means around their 10% and 90% points. Its count includes its share of the bonds, so a formally empty shell has one too.", "What a shell has below the lowest energy that is counted, as in the 2s bands of N, O and F, is left out, so its count can be short.", "r²SCAN puts Gd's filled 4f states about 3 eV too high, and its empty ones too low.", "Energies are from the valence-band top, and states are counted down to −12 eV. A shell may have gaps between its marks, so its centre is a mean and needn't be a level. Weight in a distant band can pull a mark far out, and the centre too.", "The shares of the highest filled and the lowest empty state are means over any states that are degenerate with them. Those within 0.3 eV can differ, since a flatter band nearby can outweigh that state.", "The rest of the states lies in shells that aren't named, such as most elements' outer s, or in no orbital, as between the atoms. Most metals' empty p shells aren't projected on, so their neighbours' counts and shares take in part of that weight.", "The d shell of Gd is wide enough to take in part of the neighbours' states, so its weight in the filled states can be too high.", "These states are calculated without spin–orbit coupling, which would split Gd 4f.", "The remaining notes are on the crystal's structure and ground state.", "The gap in r²SCAN+rVV10 is typically 20 to 30% too narrow, by our tests.", "r²SCAN+rVV10 can choose the wrong magnetic order, or give one to a crystal that really has none."], "caution": "The crystal's structure or ground state is in some doubt; see the notes after the results.", "values": {"filled_shells": {"Gd 5d": {"electrons_per_atom": 1.1, "centre_eV": -3.83, "lower_mark_eV": -7.6, "upper_mark_eV": -0.9}, "Gd 4f": {"electrons_per_atom": 7.0, "centre_eV": -2.47, "lower_mark_eV": -2.7, "upper_mark_eV": -2.1}, "H 1s": {"electrons_per_atom": 0.5, "centre_eV": -4.93, "lower_mark_eV": -7.9, "upper_mark_eV": -1.8}, "C 2p": {"electrons_per_atom": 2.2, "centre_eV": -5.28, "lower_mark_eV": -7.6, "upper_mark_eV": -1.7}, "O 2p": {"electrons_per_atom": 4.6, "centre_eV": -3.25, "lower_mark_eV": -7.2, "upper_mark_eV": -0.6}}, "shares_within_0.3_eV_of_the_valence_band_top_percent": {"O 2p": 79, "C 2p": 12, "H 1s": 2, "Gd 5d": 1, "Gd 4f": 1, "the rest": 4}, "shares_within_0.3_eV_of_the_conduction_band_bottom_percent": {"Gd 4f": 96, "C 2p": 2, "O 2p": 1, "Gd 5d": 1, "the rest": 1}, "shares_of_the_highest_filled_state_percent": {"O 2p": 79, "C 2p": 14, "H 1s": 3, "Gd 4f": 1, "the rest": 4}, "shares_of_the_lowest_empty_state_percent": {"Gd 4f": 90, "C 2p": 6, "O 2p": 2, "H 1s": 1, "the rest": 1}, "other_spins_edge_below_the_valence_band_top_eV": 0.03, "other_spins_edge_above_the_conduction_band_bottom_eV": 0.51, "top_and_bottom_have_opposite_spins": true}, "structure": {"cell": {"a": 8.016, "b": 7.887, "c": 8.386, "beta": 117.45}, "sites": [["Gd", "2a", 0.1587, 0, 0.3149], ["H", "2a", 0.1314, 0.8368, 0.6175], ["H", "2a", 0.1279, 0.7131, 0.966], ["H", "2a", 0.1407, 0.0147, 0.8169], ["H", "2a", 0.2733, 0.4923, 0.6189], ["H", "2a", 0.3495, 0.5571, 0.1739], ["H", "2a", 0.3562, 0.0944, 0.8407], ["H", "2a", 0.3568, 0.4269, 0.0057], ["H", "2a", 0.43, 0.6513, 0.7511], ["H", "2a", 0.4857, 0.8227, 0.3252], ["C", "2a", 0.1154, 0.2075, 0.6301], ["C", "2a", 0.1408, 0.3632, 0.0741], ["C", "2a", 0.2152, 0.0547, 0.7418], ["C", "2a", 0.2632, 0.4942, 0.046], ["C", "2a", 0.404, 0.636, 0.4902], ["C", "2a", 0.4087, 0.5511, 0.6535], ["O", "2a", 0.0364, 0.8775, 0.0197], ["O", "2a", 0.0559, 0.2013, 0.4613], ["O", "2a", 0.0986, 0.3338, 0.7111], ["O", "2a", 0.155, 0.6126, 0.9103], ["O", "2a", 0.2204, 0.249, 0.1876], ["O", "2a", 0.2291, 0.9217, 0.6355], ["O", "2a", 0.2564, 0.7135, 0.3878], ["O", "2a", 0.4408, 0.9329, 0.2667], ["O", "2a", 0.4523, 0.1278, 0.5355]], "relaxed_in": "r²SCAN+rVV10", "starting_structure": "a measured one from the Crystallography Open Database"}, "ground_state": {"method": "r²SCAN+rVV10", "program": "our DFT code", "energy_above_hull_meV_per_atom": 134, "magnetic_order": "ferromagnetic", "kind_of_order_is_decided_in_this_method": false}, "notes_on_the_results": {"notes": ["The remaining notes are on the crystal's structure and ground state.", "The magnetic order is undecided, since the lowest states are too close to rank with confidence.", "The gap depends on the order: in r²SCAN+rVV10 and on the same k-points, another state, with opposed spins and no net moment, has a gap that is 0.06 eV wider."]}, "run_times": {"this_property": ["Our DFT code, r²SCAN+rVV10 single point with density of states (50 atoms, 4×4×4 k-mesh, 448-point k-mesh for the density of states, spin-polarised): 7.0 min on 16 vCPUs (AMD EPYC)."]}}